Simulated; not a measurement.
{"property": "formation energy and charge levels of a defect in a 2D semiconductor or insulator", "host": "monolayer WS₂ (2H)", "formula": "WS2", "defect": "Ge on a site of S", "symbol": "Ge_S", "series": ["Atoms on a site of S, in monolayer WS₂, with what is put in changing", "Monolayers with Ge on the site of an anion, with the host changing", "Ge_S in monolayer WS₂, with the biaxial strain changing"], "method": "Plane-wave PAW DFT in our DFT code, on a free-standing monolayer that repeats only in its plane, with no symmetry and no vibrations. r²SCAN+rVV10 made 72 rough relaxations in a cell of 48 sites at one k-point, from different sites, remade bonds, random moves and net spins, and from the lowest neutral shapes among 120 relaxations in the learned potential PET-MAD and in another. r²SCAN+rVV10 relaxed the lowest few at each charge in the main cell of 108 sites at Γ, and HSE06, which has no dispersion here, relaxed the lowest few of those, and each charge's shape at the next. r²SCAN+rVV10 also tried HSE06's lowest. rev-vdW-DF2 relaxed only r²SCAN+rVV10's lowest, or failing that HSE06's. Each of these three functionals has its own lattice, which is held. Forces were brought under 0.025 eV/Å. The charges from −2 to +2 were tried. The screened hybrid is a single point on HSE06's structure. It is r²SCAN with a share of exact exchange that follows the sheet's calculated screening, from 7% at short range to 100% at long range. Spin–orbit coupling is only in the values that name it, which are single points with any moment along the normal. Each listed charge's lowest state in the main cell was tested by our DFT code's search for lower electronic states. A charged cell is corrected to a lone defect by our own form of the dielectric-slab correction (after Komsa and others, Phys. Rev. X 4, 031044), with r²SCAN+rVV10's static polarisabilities and the far atoms' potentials.", "lab_check_and_known_error": "This kind missed its lab check for levels, sites and ionisation energies, and passed it for the type of doping. The levels were measured by tunnelling in Mo and W dichalcogenides on substrates, while these sheets are free, and are themselves uncertain by 0.1 to 0.35 eV. With spin–orbit shifts added, HSE06's one-electron levels missed 21 measured depths by 0.30 eV on average (14% of the gap, against a mark of 10%), mostly by being shallower, and ordered 87% of clearly different pairs rightly. Its charge transition levels missed 12 by 0.29 eV (15%), the screened hybrid's by 0.27 (14%), and both ordered only 55% rightly. HSE06 had the measured type of doping in 24 of 26 cases, and the site, shape or spin in 10 of 14, some of them measured on thicker crystals, and two hosts' ionisation energies missed by 3% on average. Before doubtful measurements were set aside those were 25 of 29, 10 of 15 and, for three hosts, 6%. No formation energy was checked against a measurement. In r²SCAN+rVV10, and mostly in Mo and W dichalcogenides, a cell about twice as large moved formation energies and levels by 0.02 eV on average (under 1% of the mean energy or gap), though a shallow carrier's can move by 0.2. In that functional VASP repeated 49 formation energies to 0.02 eV on average (0.7% of their mean size), and 99 levels to under 0.01 eV (0.3% of the gap). In 59 cases from across this kind, a search with three times the starts found an HSE06 state that was over 0.1 eV lower (4% of a typical gap) at 10 of 195 charges, by up to 0.85 eV, though at none in a Mo or W dichalcogenide.", "definitions": "A defect counts as named while its guests stay near their sites and no other atom leaves its own by most of a bond. Other defects of the same atoms, such as swaps, weren't searched in full. Charge transition levels are thermodynamic, between the lowest shapes and spins found at each charge, and include the weakly screened energy of charging a sheet in vacuum. Of the band gaps, only the screened hybrid's and G₀W₀'s have that energy too, so a level just beyond another method's edge (a negative depth) can be inside a free sheet's gap. The screened hybrid's depths can be a few tenths of an eV too large, as its gap is mostly wider than G₀W₀'s and lacks spin–orbit coupling. A substrate or a dielectric would narrow the gap, and make donors and acceptors shallower. A carrier spreads over the cell if its mean weight on the outer half of the atoms is over 60% of that on all. A charge that is only such a carrier isn't counted, and a method that doesn't hold a charge has no value for its levels. A defect that is positive at mid-gap acts as a donor, and one that is negative as an acceptor, while a neutral one may still be a deep trap. There two charges are given where a level lies within 0.1 eV, and a neutral defect's spread carrier counts as given up. The screening length is 2π times the in-plane polarisability. One-electron levels are Kohn–Sham eigenvalues above that method's valence band, aligned by the far atoms with no charge correction. They're among the ten bands on either side of the last filled one, less those that spread over the cell. Without spin or spin–orbit coupling each holds two electrons. HSE06's solid reservoirs have r²SCAN+rVV10's cells, which are scaled to its own minimum unless they hold layers, chains or molecules. In a limit that is rich in one of the host's elements, the monolayer sets the other's, and no further compound is considered. A method in which the monolayer is unstable against its elements has no such limits. Heights count from the bent sheet, and nearest atoms are in Å from the defect's middle, with z along the normal. Moments are Hirshfeld's. A small v is a vacancy.", "notes": ["In r²SCAN+rVV10 the level to the charge +2 lies well inside the valence band, and isn't listed.", "In HSE06 the charge +1 is stable over less than 0.15 eV, which is within the method's error."], "host_values": {"lattice_constants_Å": {"HSE06": [3.159], "r²SCAN+rVV10": [3.17], "rev-vdW-DF2": [3.173]}, "bonds_in_HSE06_Å": {"W–S": [2.4]}, "band_gap_eV": {"HSE06": 2.36, "screened hybrid": 2.93, "r²SCAN+rVV10": 1.97, "rev-vdW-DF2": 1.86, "r²SCAN+rVV10 with spin–orbit coupling": 1.71, "G₀W₀ from r²SCAN, on HSE06's structure": 2.7}, "valence_band_from_the_vacuum_eV": {"HSE06": -6.11, "screened hybrid": -6.43, "r²SCAN+rVV10": -5.95, "rev-vdW-DF2": -5.93, "r²SCAN+rVV10 with spin–orbit coupling": -5.72}, "static_screening_length_in_r²SCAN+rVV10_Å": 37.7, "formation_energy_eV_per_formula_unit": {"HSE06": -2.74, "r²SCAN+rVV10": -2.55, "rev-vdW-DF2": -2.49}}, "formation_energy_when_neutral_eV": {"from diamond-structure Ge and α-S": {"HSE06": 3.78, "r²SCAN+rVV10": 3.8, "rev-vdW-DF2": 3.5}, "on the two limits": "They are lower bounds, since a guest's own compounds with the host's elements may form first, which can raise them by several eV.", "W-rich, with Ge from diamond-structure Ge": {"HSE06": 2.41, "r²SCAN+rVV10": 2.52, "rev-vdW-DF2": 2.25}, "S-rich, with Ge from diamond-structure Ge": {"HSE06": 3.78, "r²SCAN+rVV10": 3.8, "rev-vdW-DF2": 3.5}}, "charge_with_the_Fermi_level_at_mid_gap": {"HSE06": "0", "screened hybrid": "0", "r²SCAN+rVV10": "0", "rev-vdW-DF2": "0"}, "charges_stable_within_the_gap": {"HSE06": [1, 0, -1], "screened hybrid": [1, 0, -1, -2]}, "charge_transition_levels": [{"transition": "(+1/0)", "from_the_vacuum_eV": {"HSE06": -6.03, "screened hybrid": -6.07, "r²SCAN+rVV10": -6.05, "rev-vdW-DF2": -5.97, "r²SCAN+rVV10 with spin–orbit coupling": -6.01}, "above_the_valence_band_eV": {"HSE06": 0.09, "screened hybrid": 0.36, "r²SCAN+rVV10": -0.09, "rev-vdW-DF2": -0.05, "r²SCAN+rVV10 with spin–orbit coupling": -0.28}, "below_the_conduction_band_eV": {"HSE06": 2.27, "screened hybrid": 2.57, "r²SCAN+rVV10": 2.07, "rev-vdW-DF2": 1.91, "r²SCAN+rVV10 with spin–orbit coupling": 2.0}}, {"transition": "(0/-1)", "from_the_vacuum_eV": {"HSE06": -4.79, "screened hybrid": -4.82, "r²SCAN+rVV10": -4.84, "rev-vdW-DF2": -4.75, "r²SCAN+rVV10 with spin–orbit coupling": -4.8}, "above_the_valence_band_eV": {"HSE06": 1.32, "screened hybrid": 1.62, "r²SCAN+rVV10": 1.12, "rev-vdW-DF2": 1.18, "r²SCAN+rVV10 with spin–orbit coupling": 0.92}, "below_the_conduction_band_eV": {"HSE06": 1.04, "screened hybrid": 1.31, "r²SCAN+rVV10": 0.86, "rev-vdW-DF2": 0.68, "r²SCAN+rVV10 with spin–orbit coupling": 0.79}}, {"transition": "(-1/-2)", "from_the_vacuum_eV": {"HSE06": -3.74, "screened hybrid": -3.77, "r²SCAN+rVV10": -3.78, "rev-vdW-DF2": -3.97, "r²SCAN+rVV10 with spin–orbit coupling": -3.79}, "above_the_valence_band_eV": {"HSE06": 2.37, "screened hybrid": 2.66, "r²SCAN+rVV10": 2.17, "rev-vdW-DF2": 1.96, "r²SCAN+rVV10 with spin–orbit coupling": 1.93}, "below_the_conduction_band_eV": {"HSE06": -0.01, "screened hybrid": 0.26, "r²SCAN+rVV10": -0.2, "rev-vdW-DF2": -0.1, "r²SCAN+rVV10 with spin–orbit coupling": -0.22}}], "agreement_of_the_methods": "HSE06, r²SCAN+rVV10 and rev-vdW-DF2 agree on the sign of the formation energy from the elements, and span 0.30 eV, or 8% of the largest. HSE06, screened hybrid, r²SCAN+rVV10 and rev-vdW-DF2 agree on its charge at mid-gap. From the vacuum, the 4 functionals' (+1/0) levels span 0.10 eV, or 4% of HSE06's gap. From the vacuum, the 4 functionals' (0/-1) levels span 0.09 eV, or 4% of HSE06's gap. From the vacuum, the 4 functionals' (-1/-2) levels span 0.23 eV, or 10% of HSE06's gap.", "states": [{"charge": 1, "method": "HSE06", "net_spin_μB": 1, "structure": "One Ge lies 0.66 Å outwards and 0.19 Å sideways from a site of S, with 3 W at 2.83 (×2) and 2.97 Å.", "largest_moments_μB": ["W 0.26", "W 0.24", "Ge 0.22"], "Bader_charges_e": ["Ge +0.38"], "one_electron_levels_in_the_gap_eV": {"HSE06": ["0.05: up, filled, 60% on W, 29% on S, 11% on Ge", "0.80: up, empty, 49% on W, 29% on S, 22% on Ge", "0.90 (×2): down, empty, 50% on W, 29% on S, 22% on Ge"], "r²SCAN+rVV10 with spin–orbit coupling": ["0.25: empty", "0.32: empty", "0.35: empty"]}, "charge_correction_eV": 0.8, "nearest_atoms": ["Ge 0.00 0.00 2.16", "W -1.67 0.96 -0.11", "W -0.21 -1.69 -0.11", "W 1.37 1.02 -0.11", "S 1.36 -2.57 1.51", "S 2.91 0.11 1.51", "S -1.68 2.76 1.50", "S -3.23 0.07 1.50", "S -1.74 -2.61 1.50", "S 1.39 2.81 1.50", "S -0.15 0.09 -1.69"], "next_states_found": [{"higher_by_eV": {"HSE06": 0.45}, "net_spin_μB": 3, "structure": "One Ge lies 0.30 Å outwards from a site of S, with 3 W at 2.63 Å."}]}, {"charge": 0, "method": "HSE06", "net_spin_μB": 2, "structure": "One Ge lies 0.54 Å outwards from a site of S, with 3 W at 2.79 Å.", "largest_moments_μB": ["Ge 0.42", "W 0.33", "W 0.33", "W 0.33"], "Bader_charges_e": ["Ge +0.21"], "one_electron_levels_in_the_gap_eV": {"HSE06": ["0.19 (×2): up, filled, 56% on W, 30% on S, 15% on Ge", "1.23 (×2): down, empty, 51% on W, 28% on S, 22% on Ge"], "r²SCAN+rVV10 with spin–orbit coupling": ["0.61 (×2): empty"]}, "nearest_atoms": ["Ge 0.00 0.00 2.06", "W 0.00 -1.80 -0.07", "W -1.56 0.90 -0.07", "W 1.55 0.90 -0.07", "S -1.56 2.70 1.52", "S 1.56 -2.69 1.52", "S 3.11 0.00 1.52", "S 1.55 2.70 1.52", "S -3.11 0.00 1.52", "S -1.56 -2.69 1.52", "S 0.00 0.00 -1.63"], "next_states_found": [{"higher_by_eV": {"HSE06": 0.1}, "net_spin_μB": 0, "structure": "One Ge lies 0.54 Å outwards from a site of S, with 3 W at 2.76, 2.78 and 2.81 Å. Its moments are opposed (a broken-symmetry state), so this isn't a true gap between multiplets."}]}, {"charge": -1, "method": "HSE06", "net_spin_μB": 1, "structure": "One Ge lies 0.12 Å outwards from a site of S, with 3 W at 2.52 Å.", "largest_moments_μB": ["Ge 0.60", "W 0.07", "W 0.07", "W 0.07"], "Bader_charges_e": ["Ge +0.01"], "one_electron_levels_in_the_gap_eV": {"HSE06": ["0.08: up, filled, 50% on W, 30% on S, 20% on Ge", "0.26 (×2): up, filled, 60% on W, 28% on S, 12% on Ge", "0.37 (×2): down, filled, 56% on W, 28% on S, 16% on Ge", "1.61: down, empty, 50% on Ge, 30% on W, 20% on S"], "r²SCAN+rVV10 with spin–orbit coupling": ["0.13: filled", "0.22: filled", "0.29: filled", "0.99: empty"]}, "charge_correction_eV": 0.77, "nearest_atoms": ["Ge 0.00 0.00 1.69", "W 0.00 -1.88 0.01", "W -1.63 0.94 0.01", "W 1.63 0.94 0.01", "S 0.00 0.00 -1.49", "S -1.59 2.75 1.57", "S 1.59 -2.75 1.57", "S 3.18 0.00 1.57", "S 1.59 2.75 1.57", "S -3.18 0.00 1.57", "S -1.59 -2.75 1.57"], "next_states_found": [{"higher_by_eV": {"HSE06": 0.0}, "net_spin_μB": 1, "structure": "One Ge lies 0.43 Å outwards and 0.07 Å sideways from a site of S, with 3 W at 2.68 and 2.72 (×2) Å."}]}, {"charge": -2, "method": "HSE06", "net_spin_μB": 0, "structure": "One Ge lies 0.34 Å outwards from a site of S, with 3 W at 2.64 Å.", "Bader_charges_e": ["Ge -0.03"], "one_electron_levels_in_the_gap_eV": {"HSE06": ["0.06: filled, 55% on W, 43% on S", "0.72: filled, 50% on Ge, 32% on W, 17% on S", "0.90 (×2): filled, 52% on W, 28% on S, 20% on Ge"], "r²SCAN+rVV10 with spin–orbit coupling": ["0.51 (×2): filled", "0.70 (×4): filled"]}, "charge_correction_eV": 3.23, "nearest_atoms": ["Ge 0.00 0.00 1.89", "W 0.00 -1.82 -0.02", "W -1.58 0.91 -0.02", "W 1.58 0.91 -0.02", "S 0.00 0.00 -1.55", "S -3.14 0.00 1.55", "S -1.57 -2.72 1.55", "S -1.57 2.72 1.55", "S 1.57 -2.72 1.55", "S 3.14 0.00 1.55", "S 1.57 2.72 1.55"]}], "lowest_neutral_shapes_of_the_search": [{"method": "r²SCAN+rVV10, roughly, in the small cell", "above_the_lowest_eV": 0.0, "net_spin_μB": 2, "structure": "One Ge lies 0.53 Å outwards from a site of S, with 3 W at 2.77 Å."}, {"method": "r²SCAN+rVV10, roughly, in the small cell", "above_the_lowest_eV": 0.27, "net_spin_μB": 2, "structure": "One Ge lies 0.20 Å outwards and 0.08 Å sideways from a site of S, with 3 W at 2.54 (×2) and 2.62 Å."}], "run_times": ["r²SCAN+rVV10 single point in our DFT code (48 atoms): 13 s on 4 vCPUs (AMD EPYC).", "r²SCAN+rVV10 rough relaxations of the search, up to eight in turn, in our DFT code, 16 runs (48 atoms): 46 to 1,225 s each on 4 vCPUs (AMD EPYC).", "relaxations with a learned potential, and not DFT (48 atoms): 2 s on one shared H100.", "relaxations with the learned potential PET-MAD, and not DFT (48 atoms): 55 s on 16 vCPUs (Intel Xeon).", "r²SCAN+rVV10 single point in our DFT code, 6 runs (108 atoms): 21 to 77 s each on 16 vCPUs (AMD EPYC).", "r²SCAN+rVV10 relaxation in our DFT code, 11 runs (108 atoms): 49 to 212 s each on 16 vCPUs (AMD EPYC, Intel Xeon).", "HSE06 single point in our DFT code (108 atoms): 15 s on one H200.", "HSE06 relaxation in our DFT code, 6 runs (108 atoms): 107 to 254 s each on 16 vCPUs (AMD EPYC).", "HSE06 relaxation in our DFT code, 6 runs (108 atoms): 12 to 27 s each on one H200.", "HSE06 search for a lower electronic state in our DFT code, 4 runs (108 atoms): 25 to 41 s each on one H200.", "r²SCAN+rVV10 search for a lower electronic state in our DFT code, 6 runs (108 atoms): 188 to 1,572 s each on 16 vCPUs (AMD EPYC, Intel Xeon).", "screened hybrid single point in our DFT code (108 atoms): 20 s on one H200.", "screened hybrid single point with a search for a lower electronic state in our DFT code, 4 runs (108 atoms): 35 to 72 s each on one H200.", "rev-vdW-DF2 single point in our DFT code (108 atoms): 19 s on 16 vCPUs (AMD EPYC).", "rev-vdW-DF2 relaxation with a search for a lower electronic state in our DFT code, 4 runs (108 atoms): 69 to 207 s each on 16 vCPUs (AMD EPYC).", "r²SCAN+rVV10 spin–orbit single point in our DFT code (108 atoms): 9 s on one H200.", "r²SCAN+rVV10 spin–orbit single point with a search for a lower electronic state in our DFT code, 4 runs (108 atoms): 18 to 30 s each on one H200.", "HSE06 search for a lower electronic state in our DFT code (108 atoms): 507 s on 32 vCPUs (AMD EPYC)."]}